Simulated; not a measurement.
{"material": "TaRu on β-Ga₂O₃(010)", "family": "contacts to zinc oxide and gallium oxide", "design": {"semiconductor": "beta-Ga2O3", "face": "(010)", "contact": "TaRu"}, "name": "TaRu on β-Ga₂O₃(010)", "semiconductor": "beta-Ga2O3", "semiconductor_face": "(010)", "contact": "TaRu", "contact_structure": "relaxed from COD 1523017", "contact_space_group": "P4/mmm", "spin": "none, so any magnetic order is left out", "terminating_element": null, "segregated_element": null, "method": "Periodic cells of alternating semiconductor and contact, each with two interfaces and its own orientation of the contact, which takes the strain. The learned potential PET-MAD chose each cell's endings and arrangement. The DFT code then relaxed all but the semiconductor's middle in r²SCAN (PAW, 480 eV). A barrier joins r²SCAN's Fermi level to the bulk's HSE06 band edges through the electrostatic potential in that middle. It and the interface energy are means of the cell's two interfaces. The interface energy is against the bulk semiconductor and the strained contact, whose strain energy is the learned potential's, at the chemical potentials given, which are in the middle of any range that is left free, and against the pure element for any added atoms. That with no reservoir has each cell at the potentials that favour it least, of those that the two crystals allow. A relaxation has settled once its forces are under 0.12 eV/Å and the next step promises under 0.03 eV, or once they are under 0.35 eV/Å and two steps have gained under 0.03 eV.", "check_against_measurements": {"summary": "This method failed its comparison with measurements on such contacts. Against published electron barriers of 28 contacts on ZnO and β-Ga₂O₃, it was 0.57 eV off (root mean square), and 0.28 eV too low on average. The difference between two contacts was 0.75 eV off, which is worse than the 0.25 eV of predicting none, as it makes barriers vary with the metal far more than measured ones do. Compounds and interface energies are unchecked. That comparison came before the search was made to favour stoichiometric faces, and a rerun of most of its cases was still worse than predicting none. The calculated gaps of ZnO and β-Ga₂O₃ are only 2.50 and 4.19 eV, against a measured 3.35 (as quoted in Allen's thesis, University of Canterbury, 2008) and 4.88 (as quoted by Mock et al., Physical Review B 96, 245205, 2017), so hole barriers are probably too low. So these values are this method's, and aren't known to be a real contact's.", "properties": {}}, "notes": ["every interface is clean and at 0 K; the search lets the outer 3 to 4 Å of each crystal mix, which for a reactive metal can take up most or all of the contact, as that may be only 11 Å thick", "the search is short and can miss the lowest arrangement, and the barriers have no image lowering or band bending", "the k-mesh is shifted to leave out the zone's centre, so states at a band's very edge aren't sampled; a negative barrier means that the Fermi level lies in the band, and its size is rough", "in choosing the cells, any more or less O than a stoichiometric face has was priced at whichever end of the semiconductor's range of chemical potentials favours it least"], "caution": "Some of these results are doubtful; see the notes after them.", "electron_barrier_eV": 0.13, "hole_barrier_eV": 4.06, "hse06_band_gap_eV": 4.19, "interface_energy_J_per_m2": 0.3, "interface_energy_with_no_reservoir_J_per_m2": 1.19, "values_are": "means over the cells", "cells_without_a_result": 0, "barrier_standard_error_eV": 0.16, "barrier_standard_error_is": "from the 0.27 eV by which such a contact's cells usually scatter", "chemical_potentials_against_the_elements_eV": {"Ga": -2.61, "O": -1.74, "Ta": -0.35, "Ru": -0.35}, "cells": [{"contact_face": "(001)", "contact_strains_percent": [-2.3, -4.7], "area_angstrom2": 69.1, "formula": "Ga61O96Ru32Ta40", "electron_barrier_eV": 0.04, "hole_barrier_eV": 4.15, "interface_energy_J_per_m2": 0.27, "rough_electron_barriers_at_the_semiconductors_upper_and_lower_faces_from_the_field_in_its_middle_eV": [-0.32, 0.4], "k_mesh": [6, 2, 1], "largest_force_eV_per_angstrom": 0.106, "relaxation_settled": true, "thickest_mixed_layer_angstrom": 0.0, "contact_atoms": 72, "contact_atoms_over_3.6_angstrom_from_the_semiconductors": 46, "structure_from_the_learned_potential": {"lattice_angstrom": [[5.808, 0.0, 0.0], [2.884, 11.902, 0.0], [0.255, 0.264, 40.361]], "species": ["Ru", "Ru", "Ru", "Ru", "Ru", "Ru", "Ru", "Ru", "Ta", "Ta", "Ta", "Ta", "Ta", "Ta", "Ta", "Ta", "O", "O", "Ga", "Ga", "O", "O", "O", "O", "Ga", "Ga", "Ga", "O", "O", "O", "Ga", "O", "Ga", "O", "Ga", "O", "O", "O", "O", "O", "O", "Ga", "O", "Ga", "Ga", "Ga", "Ga", "Ga", "Ga", "Ga", "O", "O", "O", "O", "O", "O", "Ga", "Ga", "Ga", "Ga", "O", "O", "O", "O", "O", "O", "Ga", "Ga", "Ga", "Ga", "O", "O", "O", "O", "O", "O", "Ga", "Ga", "Ga", "Ga", "O", "O", "O", "O", "O", "O", "Ga", "Ga", "Ga", "Ga", "O", "O", "O", "O", "O", "O", "Ga", "Ga", "Ga", "Ga", "O", "O", "O", "O", "O", "O", "Ga", "Ga", "Ga", "Ga", "O", "O", "O", "O", "O", "O", "Ga", "Ga", "Ga", "Ga", "O", "O", "O", "O", "O", "O", "Ga", "Ga", "Ga", "Ga", "O", "O", "O", "O", "O", "O", "Ga", "Ga", "Ga", "O", "Ga", "O", "O", "O", "O", "O", "Ga", "Ga", "O", "O", "O", "O", "O", "O", "Ga", "Ga", "O", "O", "Ga", "Ga", "Ga", "O", "Ga", "O", "O", "O", "Ga", "O", "O", "O", "O", "O", "O", "Ta", "Ta", "Ta", "Ta", "Ta", "Ta", "Ta", "Ta", "Ru", "Ru", "Ru", "Ru", "Ru", "Ru", "Ru", "Ru", "Ta", "Ta", "Ta", "Ta", "Ta", "Ta", "Ta", "Ta", "Ru", "Ru", "Ru", "Ru", "Ru", "Ru", "Ru", "Ru", "Ta", "Ta", "Ta", "Ta", "Ta", "Ta", "Ta", "Ta", "Ru", "Ru", "Ru", "Ru", "Ru", "Ru", "Ru", "Ru", "Ta", "Ta", "Ta", "Ta", "Ta", "Ta", "Ta", "Ta"], "cartesian_positions_angstrom": [[2.766, 7.177, -14.81], [5.684, 7.161, -14.757], [5.616, 4.163, -14.424], [2.803, 10.14, -14.616], [5.695, 10.137, -14.599], [2.804, 4.176, -14.396], [5.66, 1.223, -14.249], [2.789, 1.225, -14.239], [4.193, 5.924, -13.076], [1.297, 2.82, -12.79], [1.313, 5.695, -12.875], [7.197, 8.602, -12.868], [7.155, 11.531, -12.683], [4.235, 11.456, -12.64], [4.312, 8.638, -12.534], [4.18, 2.623, -12.293], [1.304, 4.371, -11.285], [4.25, 0.93, -11.074], [2.921, 6.8, -10.822], [5.4, 5.181, -10.834], [4.39, 11.671, -10.666], [4.179, 3.714, -10.579], [7.143, 7.92, -10.64], [4.332, 8.233, -10.599], [1.348, 1.714, -10.486], [7.424, 9.863, -10.531], [4.325, 1.169, -9.187], [5.764, 5.898, -9.166], [2.872, 5.94, -9.162], [2.7, 2.089, -9.069], [5.72, 7.824, -9.144], [5.986, 9.823, -9.124], [4.373, 10.714, -9.092], [5.976, 1.91, -9.036], [3.037, 4.05, -9.009], [2.715, 9.982, -9.044], [4.278, 0.079, -7.687], [4.5, 7.929, -7.639], [4.398, 11.819, -7.615], [1.59, 3.898, -7.639], [7.111, 7.995, -7.64], [2.895, 7.036, -7.637], [4.235, 3.947, -7.564], [5.82, 4.878, -7.625], [7.299, 10.027, -7.544], [1.364, 1.856, -7.516], [4.335, 10.818, -6.06], [4.338, 1.06, -6.092], [2.987, 4.08, -6.033], [5.705, 7.821, -6.067], [2.722, 9.951, -6.086], [5.945, 1.951, -6.072], [5.922, 9.832, -6.102], [2.759, 2.064, -6.093], [2.861, 6.006, -6.109], [5.853, 5.897, -6.102], [5.802, 4.873, -4.557], [2.89, 7.029, -4.557], [7.328, 10.013, -4.557], [1.364, 1.888, -4.557], [4.192, 3.996, -4.557], [4.5, 7.906, -4.557], [1.58, 3.888, -4.557], [7.111, 8.013, -4.557], [4.309, 0.045, -4.557], [4.382, 11.857, -4.557], [4.339, 10.824, -3.038], [4.352, 1.078, -3.038], [2.982, 4.062, -3.038], [5.709, 7.839, -3.038], [2.729, 9.947, -3.038], [5.962, 1.955, -3.038], [5.926, 9.839, -3.038], [2.766, 2.062, -3.038], [2.847, 5.996, -3.038], [5.844, 5.906, -3.038], [5.802, 4.873, -1.519], [2.89, 7.029, -1.519], [7.328, 10.013, -1.519], [1.364, 1.888, -1.519], [4.192, 3.996, -1.519], [4.5, 7.906, -1.519], [1.58, 3.888, -1.519], [7.111, 8.013, -1.519], [4.309, 0.045, -1.519], [4.382, 11.857, -1.519], [4.339, 10.824, 0.0], [4.352, 1.078, 0.0], [2.982, 4.062, 0.0], [5.709, 7.839, 0.0], [2.729, 9.947, 0.0], [5.962, 1.955, 0.0], [5.926, 9.839, 0.0], [2.766, 2.062, 0.0], [2.847, 5.996, 0.0], [5.844, 5.906, 0.0], [5.802, 4.873, 1.519], [2.89, 7.029, 1.519], [7.328, 10.013, 1.519], [1.364, 1.888, 1.519], [4.192, 3.996, 1.519], [4.5, 7.906, 1.519], [1.58, 3.888, 1.519], [7.111, 8.013, 1.519], [4.309, 0.045, 1.519], [4.382, 11.857, 1.519], [4.339, 10.824, 3.038], [4.352, 1.078, 3.038], [2.982, 4.062, 3.038], [5.709, 7.839, 3.038], [2.729, 9.947, 3.038], [5.962, 1.955, 3.038], [5.926, 9.839, 3.038], [2.766, 2.062, 3.038], [2.847, 5.996, 3.038], [5.844, 5.906, 3.038], [5.802, 4.873, 4.557], [2.89, 7.029, 4.557], [7.328, 10.013, 4.557], [1.364, 1.888, 4.557], [4.192, 3.996, 4.557], [4.5, 7.906, 4.557], [1.58, 3.888, 4.557], [7.111, 8.013, 4.557], [4.309, 0.045, 4.557], [4.382, 11.857, 4.557], [4.36, 10.852, 6.104], [4.335, 1.046, 6.099], [2.965, 4.048, 6.009], [5.718, 7.857, 6.018], [2.75, 9.966, 6.111], [5.937, 1.942, 6.086], [5.949, 9.859, 6.127], [2.753, 2.046, 6.12], [2.832, 5.984, 6.08], [5.847, 5.914, 6.094], [1.335, 1.836, 7.543], [7.36, 10.08, 7.592], [2.912, 7.053, 7.547], [1.502, 3.846, 7.56], [5.735, 4.868, 7.582], [4.525, 7.917, 7.567], [7.148, 8.046, 7.649], [4.132, 3.984, 7.612], [4.442, 11.853, 7.691], [4.361, 0.095, 7.706], [2.792, 4.096, 8.96], [5.751, 7.832, 9.013], [2.858, 6.001, 9.082], [2.822, 10.042, 9.153], [6.059, 1.925, 9.177], [5.988, 9.922, 9.165], [5.764, 5.827, 9.163], [2.935, 2.094, 9.199], [4.462, 1.049, 9.307], [4.423, 10.924, 9.32], [1.684, 3.893, 10.491], [4.545, 7.979, 10.5], [7.398, 10.035, 10.56], [1.575, 1.987, 10.578], [2.936, 7.101, 10.539], [7.17, 8.094, 10.578], [5.897, 4.738, 10.66], [1.596, 0.055, 10.944], [4.469, 0.037, 10.951], [4.592, 4.138, 11.822], [5.764, 7.885, 11.962], [6.17, 6.032, 11.948], [6.013, 9.991, 12.098], [6.101, 2.033, 12.102], [2.921, 2.029, 12.119], [2.916, 9.928, 12.154], [2.975, 6.139, 12.052], [0.123, 0.065, 12.728], [3.048, 0.071, 12.736], [4.517, 2.685, 13.338], [4.508, 5.695, 13.338], [4.417, 9.497, 13.637], [1.61, 2.588, 13.688], [1.656, 6.0, 13.578], [7.384, 9.441, 13.725], [5.874, 7.531, 14.839], [3.069, 4.452, 15.026], [5.965, 4.461, 15.044], [3.046, 7.532, 15.04], [5.922, 1.522, 15.408], [3.073, 1.519, 15.414], [5.908, 10.498, 15.487], [3.019, 10.507, 15.498], [1.591, 0.09, 17.036], [4.493, 0.067, 17.056], [4.502, 3.244, 16.993], [4.499, 6.023, 16.989], [4.471, 8.772, 17.017], [1.596, 3.252, 16.978], [1.582, 6.023, 16.986], [7.361, 8.757, 17.0], [3.02, 10.452, 18.582], [5.923, 10.456, 18.588], [3.041, 1.591, 18.566], [3.039, 4.534, 18.975], [3.029, 7.539, 18.985], [5.946, 1.591, 18.562], [5.943, 4.537, 18.974], [5.933, 7.54, 18.99], [1.594, 0.021, 20.512], [4.5, 0.019, 20.513], [4.488, 2.82, 20.489], [4.486, 6.055, 20.553], [4.479, 9.208, 20.607], [1.584, 2.822, 20.489], [1.584, 6.056, 20.553], [7.385, 9.208, 20.606], [3.035, 10.528, 22.578], [5.94, 10.531, 22.571], [3.039, 1.527, 22.351], [3.03, 4.465, 22.067], [3.034, 7.499, 22.313], [5.946, 1.527, 22.355], [5.935, 4.466, 22.063], [5.938, 7.5, 22.314], [1.607, 0.228, 24.215], [4.508, 0.201, 24.222], [4.474, 3.009, 24.086], [4.481, 5.773, 23.937], [4.498, 8.957, 24.04], [1.572, 3.022, 24.11], [1.573, 5.772, 23.968], [7.394, 8.953, 24.029]]}, "structure_relaxed_in_r2scan": {"lattice_angstrom": [[5.808, 0.0, 0.0], [2.884, 11.902, 0.0], [0.172, 0.266, 40.239]], "species": ["Ru", "Ru", "Ru", "Ru", "Ru", "Ru", "Ru", "Ru", "Ta", "Ta", "Ta", "Ta", "Ta", "Ta", "Ta", "Ta", "O", "O", "Ga", "Ga", "O", "O", "O", "O", "Ga", "Ga", "Ga", "O", "O", "O", "Ga", "O", "Ga", "O", "Ga", "O", "O", "O", "O", "O", "O", "Ga", "O", "Ga", "Ga", "Ga", "Ga", "Ga", "Ga", "Ga", "O", "O", "O", "O", "O", "O", "Ga", "Ga", "Ga", "Ga", "O", "O", "O", "O", "O", "O", "Ga", "Ga", "Ga", "Ga", "O", "O", "O", "O", "O", "O", "Ga", "Ga", "Ga", "Ga", "O", "O", "O", "O", "O", "O", "Ga", "Ga", "Ga", "Ga", "O", "O", "O", "O", "O", "O", "Ga", "Ga", "Ga", "Ga", "O", "O", "O", "O", "O", "O", "Ga", "Ga", "Ga", "Ga", "O", "O", "O", "O", "O", "O", "Ga", "Ga", "Ga", "Ga", "O", "O", "O", "O", "O", "O", "Ga", "Ga", "Ga", "Ga", "O", "O", "O", "O", "O", "O", "Ga", "Ga", "Ga", "O", "Ga", "O", "O", "O", "O", "O", "Ga", "Ga", "O", "O", "O", "O", "O", "O", "Ga", "Ga", "O", "O", "Ga", "Ga", "Ga", "O", "Ga", "O", "O", "O", "Ga", "O", "O", "O", "O", "O", "O", "Ta", "Ta", "Ta", "Ta", "Ta", "Ta", "Ta", "Ta", "Ru", "Ru", "Ru", "Ru", "Ru", "Ru", "Ru", "Ru", "Ta", "Ta", "Ta", "Ta", "Ta", "Ta", "Ta", "Ta", "Ru", "Ru", "Ru", "Ru", "Ru", "Ru", "Ru", "Ru", "Ta", "Ta", "Ta", "Ta", "Ta", "Ta", "Ta", "Ta", "Ru", "Ru", "Ru", "Ru", "Ru", "Ru", "Ru", "Ru", "Ta", "Ta", "Ta", "Ta", "Ta", "Ta", "Ta", "Ta"], "cartesian_positions_angstrom": [[2.753, 7.191, -14.744], [5.718, 7.189, -14.672], [5.633, 4.178, -14.362], [2.788, 10.128, -14.56], [5.704, 10.138, -14.557], [2.809, 4.172, -14.343], [5.669, 1.229, -14.372], [2.821, 1.233, -14.366], [4.178, 5.955, -13.069], [1.305, 2.741, -12.791], [1.329, 5.565, -12.836], [7.202, 8.545, -12.818], [7.189, 11.546, -12.686], [4.262, 11.553, -12.618], [4.302, 8.68, -12.536], [4.184, 2.627, -12.345], [1.311, 4.349, -11.213], [4.252, 0.916, -11.061], [2.976, 6.836, -10.819], [5.364, 5.151, -10.827], [4.423, 11.652, -10.617], [4.186, 3.665, -10.541], [7.158, 7.938, -10.619], [4.36, 8.306, -10.563], [1.349, 1.682, -10.477], [7.455, 9.885, -10.503], [4.324, 1.18, -9.209], [5.752, 5.921, -9.155], [2.87, 5.94, -9.15], [2.695, 2.079, -9.035], [5.719, 7.838, -9.182], [6.011, 9.823, -9.052], [4.387, 10.686, -9.08], [5.976, 1.904, -9.011], [3.026, 4.045, -9.052], [2.734, 9.96, -8.985], [4.286, 0.085, -7.68], [4.504, 7.918, -7.623], [4.402, 11.813, -7.595], [1.589, 3.909, -7.608], [7.114, 7.981, -7.585], [2.899, 7.022, -7.646], [4.222, 3.966, -7.564], [5.814, 4.893, -7.642], [7.306, 10.026, -7.541], [1.365, 1.853, -7.529], [4.339, 10.815, -6.068], [4.342, 1.058, -6.113], [2.988, 4.079, -6.07], [5.712, 7.818, -6.102], [2.721, 9.962, -6.053], [5.953, 1.938, -6.05], [5.928, 9.836, -6.059], [2.761, 2.06, -6.059], [2.866, 6.005, -6.089], [5.843, 5.893, -6.086], [5.802, 4.873, -4.557], [2.89, 7.029, -4.557], [7.328, 10.013, -4.557], [1.364, 1.888, -4.557], [4.192, 3.996, -4.557], [4.5, 7.906, -4.557], [1.58, 3.888, -4.557], [7.111, 8.013, -4.557], [4.309, 0.045, -4.557], [4.382, 11.857, -4.557], [4.339, 10.824, -3.038], [4.352, 1.078, -3.038], [2.982, 4.062, -3.038], [5.709, 7.839, -3.038], [2.729, 9.947, -3.038], [5.962, 1.955, -3.038], [5.926, 9.839, -3.038], [2.766, 2.062, -3.038], [2.847, 5.996, -3.038], [5.844, 5.906, -3.038], [5.802, 4.873, -1.519], [2.89, 7.029, -1.519], [7.328, 10.013, -1.519], [1.364, 1.888, -1.519], [4.192, 3.996, -1.519], [4.5, 7.906, -1.519], [1.58, 3.888, -1.519], [7.111, 8.013, -1.519], [4.309, 0.045, -1.519], [4.382, 11.857, -1.519], [4.339, 10.824, 0.0], [4.352, 1.078, 0.0], [2.982, 4.062, 0.0], [5.709, 7.839, 0.0], [2.729, 9.947, 0.0], [5.962, 1.955, 0.0], [5.926, 9.839, 0.0], [2.766, 2.062, 0.0], [2.847, 5.996, 0.0], [5.844, 5.906, 0.0], [5.802, 4.873, 1.519], [2.89, 7.029, 1.519], [7.328, 10.013, 1.519], [1.364, 1.888, 1.519], [4.192, 3.996, 1.519], [4.5, 7.906, 1.519], [1.58, 3.888, 1.519], [7.111, 8.013, 1.519], [4.309, 0.045, 1.519], [4.382, 11.857, 1.519], [4.339, 10.824, 3.038], [4.352, 1.078, 3.038], [2.982, 4.062, 3.038], [5.709, 7.839, 3.038], [2.729, 9.947, 3.038], [5.962, 1.955, 3.038], [5.926, 9.839, 3.038], [2.766, 2.062, 3.038], [2.847, 5.996, 3.038], [5.844, 5.906, 3.038], [5.802, 4.873, 4.557], [2.89, 7.029, 4.557], [7.328, 10.013, 4.557], [1.364, 1.888, 4.557], [4.192, 3.996, 4.557], [4.5, 7.906, 4.557], [1.58, 3.888, 4.557], [7.111, 8.013, 4.557], [4.309, 0.045, 4.557], [4.382, 11.857, 4.557], [4.35, 10.851, 6.121], [4.341, 1.052, 6.112], [2.963, 4.048, 6.038], [5.721, 7.859, 6.049], [2.736, 9.974, 6.087], [5.951, 1.932, 6.071], [5.939, 9.862, 6.081], [2.756, 2.047, 6.078], [2.836, 5.987, 6.065], [5.837, 5.912, 6.073], [1.345, 1.837, 7.571], [7.349, 10.072, 7.603], [2.907, 7.05, 7.555], [1.52, 3.862, 7.524], [5.744, 4.87, 7.578], [4.517, 7.916, 7.552], [7.128, 8.034, 7.593], [4.136, 3.993, 7.599], [4.416, 11.847, 7.68], [4.343, 0.085, 7.68], [2.799, 4.097, 8.976], [5.734, 7.836, 9.04], [2.854, 6.002, 9.066], [2.787, 10.028, 9.12], [6.01, 1.936, 9.135], [5.959, 9.912, 9.106], [5.765, 5.843, 9.12], [2.881, 2.074, 9.12], [4.424, 1.035, 9.298], [4.391, 10.903, 9.321], [1.652, 3.882, 10.438], [4.506, 7.964, 10.48], [7.365, 10.018, 10.567], [1.529, 1.986, 10.565], [2.896, 7.105, 10.544], [7.124, 8.076, 10.521], [5.883, 4.749, 10.629], [1.546, 0.05, 10.896], [4.418, 0.031, 10.896], [4.5, 4.118, 11.653], [5.687, 7.87, 11.992], [6.122, 6.018, 11.923], [5.981, 9.981, 12.069], [6.047, 2.03, 12.058], [2.853, 2.025, 12.073], [2.839, 9.923, 12.11], [2.911, 6.15, 12.05], [0.087, 0.058, 12.721], [2.991, 0.062, 12.729], [4.461, 2.682, 13.246], [4.448, 5.594, 13.279], [4.369, 9.548, 13.629], [1.553, 2.563, 13.676], [1.599, 5.993, 13.591], [7.349, 9.444, 13.728], [5.757, 7.538, 14.681], [3.004, 4.413, 14.948], [5.886, 4.412, 14.959], [2.985, 7.535, 14.997], [5.855, 1.526, 15.39], [3.017, 1.519, 15.393], [5.853, 10.515, 15.452], [2.961, 10.498, 15.467], [1.52, 0.103, 17.035], [4.426, 0.055, 17.06], [4.425, 3.24, 16.997], [4.424, 5.992, 16.981], [4.403, 8.769, 17.009], [1.526, 3.232, 16.986], [1.505, 6.007, 16.944], [7.293, 8.734, 16.958], [2.949, 10.424, 18.566], [5.85, 10.422, 18.562], [2.978, 1.568, 18.58], [2.973, 4.496, 18.938], [2.95, 7.509, 18.912], [5.878, 1.572, 18.578], [5.87, 4.501, 18.929], [5.858, 7.515, 18.922], [1.515, 0.038, 20.472], [4.421, 0.033, 20.49], [4.418, 2.795, 20.516], [4.408, 6.031, 20.488], [4.398, 9.224, 20.522], [1.513, 2.8, 20.51], [1.507, 6.02, 20.477], [7.305, 9.203, 20.517], [2.958, 10.512, 22.509], [5.856, 10.513, 22.496], [2.959, 1.524, 22.462], [2.959, 4.49, 22.057], [2.958, 7.516, 22.203], [5.864, 1.521, 22.46], [5.857, 4.491, 22.043], [5.854, 7.515, 22.202], [1.522, 0.128, 24.168], [4.423, 0.103, 24.129], [4.411, 3.103, 24.037], [4.409, 5.868, 23.88], [4.414, 8.953, 23.985], [1.503, 3.1, 24.072], [1.498, 5.818, 23.852], [7.311, 8.925, 23.925]]}}, {"contact_face": "(101)", "contact_strains_percent": [6.1, -6.1], "area_angstrom2": 69.1, "formula": "Ga67O102Ru30Ta31", "electron_barrier_eV": 0.03, "hole_barrier_eV": 4.16, "interface_energy_J_per_m2": 0.64, "rough_electron_barriers_at_the_semiconductors_upper_and_lower_faces_from_the_field_in_its_middle_eV": [-0.09, 0.14], "k_mesh": [6, 2, 1], "largest_force_eV_per_angstrom": 0.098, "relaxation_settled": true, "thickest_mixed_layer_angstrom": 0.4, "contact_atoms": 61, "contact_atoms_over_3.6_angstrom_from_the_semiconductors": 40, "structure_from_the_learned_potential": {"lattice_angstrom": [[5.808, 0.0, 0.0], [2.884, 11.902, 0.0], [-0.227, -2.921, 40.111]], "species": ["Ta", "Ta", "Ta", "Ru", "Ta", "Ta", "Ru", "Ru", "Ru", "Ru", "Ru", "Ru", "Ru", "Ta", "Ru", "Ru", "Ta", "Ta", "Ta", "Ta", "O", "O", "Ga", "Ta", "Ga", "O", "Ga", "O", "O", "O", "O", "O", "O", "Ga", "O", "O", "O", "Ga", "Ga", "Ga", "O", "O", "Ga", "O", "Ga", "O", "O", "Ga", "Ga", "O", "O", "O", "O", "O", "O", "O", "Ga", "Ga", "Ga", "Ga", "Ga", "Ga", "Ga", "Ga", "O", "O", "O", "O", "O", "O", "Ga", "Ga", "Ga", "Ga", "O", "O", "O", "O", "O", "O", "Ga", "Ga", "Ga", "Ga", "O", "O", "O", "O", "O", "O", "Ga", "Ga", "Ga", "Ga", "O", "O", "O", "O", "O", "O", "Ga", "Ga", "Ga", "Ga", "O", "O", "O", "O", "O", "O", "Ga", "Ga", "Ga", "Ga", "O", "O", "O", "O", "O", "O", "Ga", "Ga", "Ga", "Ga", "O", "O", "O", "O", "O", "O", "Ga", "Ga", "Ga", "Ga", "O", "O", "O", "O", "O", "O", "Ga", "Ga", "Ga", "Ga", "O", "O", "O", "O", "O", "O", "Ga", "Ga", "Ga", "Ga", "O", "O", "O", "O", "O", "O", "Ga", "Ga", "O", "O", "O", "O", "Ga", "O", "Ga", "O", "Ga", "Ga", "Ga", "Ga", "O", "O", "O", "O", "O", "O", "O", "O", "Ga", "Ga", "O", "O", "Ga", "Ga", "O", "O", "Ta", "Ta", "Ta", "Ta", "Ta", "Ru", "Ru", "Ru", "Ru", "Ru", "Ru", "Ru", "Ru", "Ru", "Ru", "Ta", "Ta", "Ta", "Ta", "Ta", "Ru", "Ru", "Ru", "Ru", "Ru", "Ta", "Ta", "Ta", "Ta", "Ta", "Ru", "Ru", "Ru", "Ru", "Ru", "Ta", "Ta", "Ta", "Ta", "Ta"], "cartesian_positions_angstrom": [[5.298, 0.957, -16.829], [3.413, 3.36, -16.748], [3.958, 10.28, -16.83], [2.266, 1.005, -16.897], [1.594, 5.76, -16.557], [5.746, 8.242, -16.399], [6.305, 3.39, -16.732], [7.008, 10.553, -16.888], [2.667, 8.095, -16.332], [4.517, 5.77, -16.444], [4.314, 2.038, -14.786], [3.281, 11.661, -14.733], [2.47, 4.298, -14.606], [5.93, 11.485, -14.804], [6.586, 6.889, -14.367], [4.546, 9.014, -14.23], [5.441, 4.398, -14.29], [3.356, 6.732, -14.004], [7.674, 9.458, -13.868], [1.413, 2.007, -13.812], [6.539, 11.134, -12.896], [5.651, 5.404, -12.601], [4.081, 10.812, -12.454], [4.382, 1.005, -12.502], [5.517, 8.146, -12.119], [2.976, 6.285, -12.124], [2.868, 4.274, -12.148], [2.685, 1.835, -12.078], [6.046, 1.934, -12.051], [2.528, 9.655, -11.958], [4.352, 11.666, -10.773], [6.927, 8.05, -10.646], [4.456, 8.022, -10.549], [5.74, 4.82, -10.805], [4.101, 4.002, -10.711], [1.567, 3.93, -10.708], [4.396, 0.095, -10.642], [2.799, 7.244, -10.597], [1.437, 1.754, -10.556], [7.359, 10.092, -10.43], [5.787, 5.86, -9.257], [2.797, 6.074, -9.164], [4.345, 10.793, -9.142], [5.952, 9.873, -9.109], [5.697, 7.79, -9.07], [2.772, 2.052, -9.154], [6.001, 1.951, -9.126], [2.926, 4.126, -9.13], [4.376, 1.119, -9.092], [2.759, 9.879, -9.024], [4.391, 11.85, -7.633], [4.16, 4.009, -7.654], [4.5, 7.895, -7.59], [4.326, 0.058, -7.598], [1.567, 3.899, -7.66], [7.092, 8.002, -7.614], [5.781, 4.872, -7.665], [2.88, 7.034, -7.585], [1.377, 1.89, -7.568], [7.316, 10.02, -7.516], [4.343, 10.834, -6.076], [4.356, 1.087, -6.057], [2.987, 4.074, -6.06], [5.707, 7.812, -6.044], [2.746, 9.927, -6.07], [5.96, 1.977, -6.094], [5.923, 9.835, -6.096], [2.771, 2.075, -6.117], [2.838, 5.994, -6.086], [5.839, 5.879, -6.123], [5.802, 4.873, -4.557], [2.89, 7.029, -4.557], [7.328, 10.013, -4.557], [1.364, 1.888, -4.557], [4.192, 3.996, -4.557], [4.5, 7.906, -4.557], [1.58, 3.888, -4.557], [7.111, 8.013, -4.557], [4.309, 0.045, -4.557], [4.382, 11.857, -4.557], [4.339, 10.824, -3.038], [4.352, 1.078, -3.038], [2.982, 4.062, -3.038], [5.709, 7.839, -3.038], [2.729, 9.947, -3.038], [5.962, 1.955, -3.038], [5.926, 9.839, -3.038], [2.766, 2.062, -3.038], [2.847, 5.996, -3.038], [5.844, 5.906, -3.038], [5.802, 4.873, -1.519], [2.89, 7.029, -1.519], [7.328, 10.013, -1.519], [1.364, 1.888, -1.519], [4.192, 3.996, -1.519], [4.5, 7.906, -1.519], [1.58, 3.888, -1.519], [7.111, 8.013, -1.519], [4.309, 0.045, -1.519], [4.382, 11.857, -1.519], [4.339, 10.824, 0.0], [4.352, 1.078, 0.0], [2.982, 4.062, 0.0], [5.709, 7.839, 0.0], [2.729, 9.947, 0.0], [5.962, 1.955, 0.0], [5.926, 9.839, 0.0], [2.766, 2.062, 0.0], [2.847, 5.996, 0.0], [5.844, 5.906, 0.0], [5.802, 4.873, 1.519], [2.89, 7.029, 1.519], [7.328, 10.013, 1.519], [1.364, 1.888, 1.519], [4.192, 3.996, 1.519], [4.5, 7.906, 1.519], [1.58, 3.888, 1.519], [7.111, 8.013, 1.519], [4.309, 0.045, 1.519], [4.382, 11.857, 1.519], [4.339, 10.824, 3.038], [4.352, 1.078, 3.038], [2.982, 4.062, 3.038], [5.709, 7.839, 3.038], [2.729, 9.947, 3.038], [5.962, 1.955, 3.038], [5.926, 9.839, 3.038], [2.766, 2.062, 3.038], [2.847, 5.996, 3.038], [5.844, 5.906, 3.038], [5.802, 4.873, 4.557], [2.89, 7.029, 4.557], [7.328, 10.013, 4.557], [1.364, 1.888, 4.557], [4.192, 3.996, 4.557], [4.5, 7.906, 4.557], [1.58, 3.888, 4.557], [7.111, 8.013, 4.557], [4.309, 0.045, 4.557], [4.382, 11.857, 4.557], [4.344, 10.833, 6.074], [4.347, 1.068, 6.075], [2.982, 4.069, 6.046], [5.709, 7.834, 6.045], [2.743, 9.934, 6.088], [5.947, 1.969, 6.086], [5.929, 9.843, 6.115], [2.763, 2.059, 6.115], [2.848, 6.0, 6.097], [5.85, 5.903, 6.096], [1.358, 1.883, 7.551], [7.333, 10.02, 7.554], [5.786, 4.862, 7.595], [2.906, 7.042, 7.595], [7.118, 8.017, 7.632], [1.573, 3.885, 7.628], [4.524, 7.914, 7.617], [4.168, 3.991, 7.62], [4.374, 11.852, 7.633], [4.324, 0.052, 7.636], [5.748, 7.778, 9.087], [2.943, 4.124, 9.089], [2.757, 9.905, 9.102], [5.933, 2.001, 9.101], [5.823, 5.828, 9.176], [2.868, 6.074, 9.173], [4.344, 10.824, 9.157], [5.944, 9.885, 9.164], [4.346, 1.081, 9.16], [2.748, 2.02, 9.163], [1.38, 1.848, 10.504], [7.31, 10.064, 10.508], [5.755, 4.637, 10.598], [2.925, 7.262, 10.598], [1.646, 3.905, 10.61], [7.038, 8.001, 10.616], [4.609, 7.957, 10.661], [4.074, 3.938, 10.67], [4.348, 11.807, 10.74], [4.355, 0.105, 10.747], [2.522, 9.703, 12.029], [6.196, 2.202, 12.045], [2.909, 4.419, 12.136], [5.758, 7.477, 12.13], [3.009, 6.435, 12.219], [5.693, 5.437, 12.234], [3.903, 11.002, 12.4], [4.805, 0.924, 12.407], [5.768, 10.389, 12.933], [2.959, 1.537, 12.95], [7.523, 9.535, 13.942], [1.21, 2.356, 13.968], [3.353, 7.023, 14.107], [5.377, 4.829, 14.113], [2.928, 0.001, 14.414], [0.008, 0.003, 14.49], [4.506, 9.421, 14.503], [4.203, 2.472, 14.568], [6.377, 7.233, 14.538], [2.373, 4.649, 14.573], [2.616, 8.302, 16.507], [6.143, 3.549, 16.571], [4.387, 5.919, 16.554], [6.724, 10.697, 16.566], [2.012, 1.159, 16.594], [1.458, 5.931, 16.606], [3.744, 10.693, 16.589], [4.968, 1.24, 16.647], [5.509, 8.334, 16.571], [3.207, 3.567, 16.679], [6.336, 7.171, 18.702], [2.214, 4.759, 18.839], [-0.075, 0.03, 18.776], [4.561, 9.556, 18.718], [3.96, 2.394, 18.851], [3.574, 7.042, 18.884], [5.26, 4.644, 19.003], [5.851, 11.83, 18.928], [7.627, 9.438, 18.87], [1.199, 2.306, 19.008], [4.924, 6.453, 21.144], [6.524, 4.079, 21.384], [7.097, 11.196, 21.189], [3.067, 8.774, 21.119], [2.45, 1.726, 21.315], [1.786, 6.435, 21.031], [3.536, 4.288, 21.368], [4.021, 11.346, 21.029], [5.806, 8.89, 20.983], [5.175, 1.876, 21.16]]}, "structure_relaxed_in_r2scan": {"lattice_angstrom": [[5.808, 0.0, 0.0], [2.884, 11.902, 0.0], [-0.197, -3.033, 40.041]], "species": ["Ta", "Ta", "Ta", "Ru", "Ta", "Ta", "Ru", "Ru", "Ru", "Ru", "Ru", "Ru", "Ru", "Ta", "Ru", "Ru", "Ta", "Ta", "Ta", "Ta", "O", "O", "Ga", "Ta", "Ga", "O", "Ga", "O", "O", "O", "O", "O", "O", "Ga", "O", "O", "O", "Ga", "Ga", "Ga", "O", "O", "Ga", "O", "Ga", "O", "O", "Ga", "Ga", "O", "O", "O", "O", "O", "O", "O", "Ga", "Ga", "Ga", "Ga", "Ga", "Ga", "Ga", "Ga", "O", "O", "O", "O", "O", "O", "Ga", "Ga", "Ga", "Ga", "O", "O", "O", "O", "O", "O", "Ga", "Ga", "Ga", "Ga", "O", "O", "O", "O", "O", "O", "Ga", "Ga", "Ga", "Ga", "O", "O", "O", "O", "O", "O", "Ga", "Ga", "Ga", "Ga", "O", "O", "O", "O", "O", "O", "Ga", "Ga", "Ga", "Ga", "O", "O", "O", "O", "O", "O", "Ga", "Ga", "Ga", "Ga", "O", "O", "O", "O", "O", "O", "Ga", "Ga", "Ga", "Ga", "O", "O", "O", "O", "O", "O", "Ga", "Ga", "Ga", "Ga", "O", "O", "O", "O", "O", "O", "Ga", "Ga", "Ga", "Ga", "O", "O", "O", "O", "O", "O", "Ga", "Ga", "O", "O", "O", "O", "Ga", "O", "Ga", "O", "Ga", "Ga", "Ga", "Ga", "O", "O", "O", "O", "O", "O", "O", "O", "Ga", "Ga", "O", "O", "Ga", "Ga", "O", "O", "Ta", "Ta", "Ta", "Ta", "Ta", "Ru", "Ru", "Ru", "Ru", "Ru", "Ru", "Ru", "Ru", "Ru", "Ru", "Ta", "Ta", "Ta", "Ta", "Ta", "Ru", "Ru", "Ru", "Ru", "Ru", "Ta", "Ta", "Ta", "Ta", "Ta", "Ru", "Ru", "Ru", "Ru", "Ru", "Ta", "Ta", "Ta", "Ta", "Ta"], "cartesian_positions_angstrom": [[5.289, 0.982, -16.807], [3.415, 3.374, -16.765], [4.006, 10.368, -16.797], [2.29, 1.022, -16.878], [1.623, 5.773, -16.59], [5.717, 8.18, -16.426], [6.309, 3.378, -16.724], [7.015, 10.523, -16.764], [2.711, 8.124, -16.388], [4.506, 5.746, -16.426], [4.316, 2.096, -14.733], [3.328, 11.725, -14.657], [2.447, 4.299, -14.586], [5.914, 11.536, -14.774], [6.66, 6.987, -14.392], [4.564, 9.03, -14.237], [5.499, 4.444, -14.298], [3.356, 6.758, -14.013], [7.718, 9.483, -13.922], [1.503, 2.038, -13.777], [6.602, 11.134, -12.938], [5.654, 5.394, -12.575], [4.065, 10.799, -12.436], [4.478, 1.01, -12.518], [5.454, 8.188, -12.121], [2.961, 6.287, -12.123], [2.898, 4.277, -12.161], [2.728, 1.818, -12.05], [6.088, 2.004, -12.029], [2.519, 9.607, -11.953], [4.344, 11.677, -10.741], [6.915, 8.046, -10.597], [4.432, 8.035, -10.506], [5.764, 4.807, -10.804], [4.124, 3.998, -10.686], [1.595, 3.938, -10.647], [4.39, 0.069, -10.624], [2.786, 7.254, -10.609], [1.472, 1.756, -10.56], [7.352, 10.077, -10.444], [5.79, 5.856, -9.235], [2.799, 6.08, -9.153], [4.338, 10.789, -9.145], [5.949, 9.875, -9.06], [5.685, 7.789, -9.082], [2.782, 2.048, -9.103], [6.013, 1.941, -9.109], [2.942, 4.133, -9.157], [4.388, 1.103, -9.111], [2.746, 9.887, -9.005], [4.384, 11.848, -7.619], [4.163, 4.02, -7.636], [4.5, 7.888, -7.569], [4.328, 0.058, -7.588], [1.58, 3.899, -7.62], [7.089, 7.998, -7.569], [5.791, 4.873, -7.667], [2.878, 7.031, -7.591], [1.385, 1.888, -7.582], [7.307, 10.02, -7.532], [4.338, 10.834, -6.088], [4.359, 1.086, -6.073], [2.984, 4.073, -6.09], [5.712, 7.813, -6.066], [2.736, 9.941, -6.054], [5.969, 1.962, -6.074], [5.922, 9.842, -6.06], [2.771, 2.072, -6.082], [2.841, 5.996, -6.073], [5.836, 5.878, -6.106], [5.802, 4.873, -4.557], [2.89, 7.029, -4.557], [7.328, 10.013, -4.557], [1.364, 1.888, -4.557], [4.192, 3.996, -4.557], [4.5, 7.906, -4.557], [1.58, 3.888, -4.557], [7.111, 8.013, -4.557], [4.309, 0.045, -4.557], [4.382, 11.857, -4.557], [4.339, 10.824, -3.038], [4.352, 1.078, -3.038], [2.982, 4.062, -3.038], [5.709, 7.839, -3.038], [2.729, 9.947, -3.038], [5.962, 1.955, -3.038], [5.926, 9.839, -3.038], [2.766, 2.062, -3.038], [2.847, 5.996, -3.038], [5.844, 5.906, -3.038], [5.802, 4.873, -1.519], [2.89, 7.029, -1.519], [7.328, 10.013, -1.519], [1.364, 1.888, -1.519], [4.192, 3.996, -1.519], [4.5, 7.906, -1.519], [1.58, 3.888, -1.519], [7.111, 8.013, -1.519], [4.309, 0.045, -1.519], [4.382, 11.857, -1.519], [4.339, 10.824, 0.0], [4.352, 1.078, 0.0], [2.982, 4.062, 0.0], [5.709, 7.839, 0.0], [2.729, 9.947, 0.0], [5.962, 1.955, 0.0], [5.926, 9.839, 0.0], [2.766, 2.062, 0.0], [2.847, 5.996, 0.0], [5.844, 5.906, 0.0], [5.802, 4.873, 1.519], [2.89, 7.029, 1.519], [7.328, 10.013, 1.519], [1.364, 1.888, 1.519], [4.192, 3.996, 1.519], [4.5, 7.906, 1.519], [1.58, 3.888, 1.519], [7.111, 8.013, 1.519], [4.309, 0.045, 1.519], [4.382, 11.857, 1.519], [4.339, 10.824, 3.038], [4.352, 1.078, 3.038], [2.982, 4.062, 3.038], [5.709, 7.839, 3.038], [2.729, 9.947, 3.038], [5.962, 1.955, 3.038], [5.926, 9.839, 3.038], [2.766, 2.062, 3.038], [2.847, 5.996, 3.038], [5.844, 5.906, 3.038], [5.802, 4.873, 4.557], [2.89, 7.029, 4.557], [7.328, 10.013, 4.557], [1.364, 1.888, 4.557], [4.192, 3.996, 4.557], [4.5, 7.906, 4.557], [1.58, 3.888, 4.557], [7.111, 8.013, 4.557], [4.309, 0.045, 4.557], [4.382, 11.857, 4.557], [4.342, 10.832, 6.088], [4.351, 1.07, 6.087], [2.976, 4.067, 6.071], [5.714, 7.834, 6.07], [2.734, 9.947, 6.069], [5.958, 1.956, 6.069], [5.929, 9.845, 6.078], [2.763, 2.055, 6.077], [2.856, 6.002, 6.082], [5.834, 5.899, 6.083], [1.364, 1.878, 7.566], [7.328, 10.024, 7.566], [5.788, 4.865, 7.603], [2.899, 7.036, 7.602], [7.111, 8.016, 7.585], [1.576, 3.887, 7.583], [4.522, 7.898, 7.598], [4.166, 4.002, 7.602], [4.371, 11.848, 7.621], [4.322, 0.053, 7.619], [5.737, 7.775, 9.102], [2.948, 4.123, 9.105], [2.755, 9.921, 9.073], [5.939, 1.982, 9.073], [5.815, 5.825, 9.164], [2.869, 6.074, 9.161], [4.347, 10.828, 9.171], [5.95, 9.887, 9.118], [4.348, 1.072, 9.168], [2.744, 2.009, 9.115], [1.379, 1.849, 10.51], [7.316, 10.054, 10.509], [5.766, 4.637, 10.618], [2.918, 7.256, 10.617], [1.643, 3.892, 10.56], [7.042, 8.007, 10.552], [4.596, 7.968, 10.632], [4.09, 3.929, 10.634], [4.333, 11.813, 10.727], [4.36, 0.09, 10.724], [2.504, 9.707, 12.027], [6.178, 2.208, 12.02], [2.942, 4.388, 12.159], [5.743, 7.51, 12.155], [3.001, 6.418, 12.216], [5.696, 5.467, 12.222], [3.889, 10.999, 12.408], [4.783, 0.927, 12.403], [5.748, 10.363, 12.937], [2.946, 1.57, 12.901], [7.478, 9.564, 13.994], [1.218, 2.342, 13.982], [3.277, 7.021, 14.134], [5.431, 4.857, 14.129], [2.901, 0.02, 14.393], [-0.013, 0.012, 14.457], [4.406, 9.394, 14.496], [4.272, 2.524, 14.516], [6.338, 7.291, 14.527], [2.382, 4.626, 14.541], [2.579, 8.315, 16.522], [6.152, 3.586, 16.534], [4.364, 5.952, 16.512], [6.75, 10.737, 16.546], [1.992, 1.195, 16.551], [1.445, 5.952, 16.594], [3.766, 10.707, 16.583], [4.974, 1.25, 16.61], [5.509, 8.38, 16.605], [3.213, 3.558, 16.642], [6.388, 7.224, 18.75], [2.256, 4.798, 18.788], [-0.083, 0.073, 18.762], [4.57, 9.603, 18.76], [3.968, 2.422, 18.791], [3.597, 7.066, 18.874], [5.275, 4.694, 18.923], [5.813, 11.905, 18.858], [7.638, 9.52, 18.837], [1.174, 2.369, 18.965], [4.939, 6.299, 21.161], [6.522, 3.927, 21.299], [7.089, 11.048, 21.103], [3.068, 8.628, 21.071], [2.449, 1.577, 21.218], [1.852, 6.246, 21.076], [3.555, 4.081, 21.216], [4.023, 11.199, 20.995], [5.854, 8.716, 21.008], [5.184, 1.728, 21.11]]}}, {"contact_face": "(101)", "contact_strains_percent": [6.1, -6.1], "area_angstrom2": 69.1, "formula": "Ga57O91Ru30Ta30", "electron_barrier_eV": 0.32, "hole_barrier_eV": 3.87, "interface_energy_J_per_m2": -0.03, "rough_electron_barriers_at_the_semiconductors_upper_and_lower_faces_from_the_field_in_its_middle_eV": [0.08, 0.56], "k_mesh": [6, 2, 1], "largest_force_eV_per_angstrom": 0.12, "relaxation_settled": true, "thickest_mixed_layer_angstrom": 1.0, "contact_atoms": 60, "contact_atoms_over_3.6_angstrom_from_the_semiconductors": 37, "structure_from_the_learned_potential": {"lattice_angstrom": [[5.808, 0.0, 0.0], [2.884, 11.902, 0.0], [-1.819, -0.565, 36.583]], "species": ["Ta", "Ta", "Ta", "Ru", "Ta", "Ta", "Ru", "Ru", "Ru", "Ru", "Ru", "Ru", "Ru", "Ru", "Ru", "Ta", "Ta", "Ta", "Ta", "O", "O", "Ta", "O", "O", "Ga", "O", "Ga", "O", "O", "Ga", "O", "O", "Ga", "O", "O", "Ga", "O", "Ga", "Ga", "O", "Ga", "O", "O", "O", "O", "O", "Ga", "Ga", "Ga", "Ga", "Ga", "Ga", "O", "O", "O", "O", "O", "O", "Ga", "Ga", "Ga", "Ga", "O", "O", "O", "O", "O", "O", "Ga", "Ga", "Ga", "Ga", "O", "O", "O", "O", "O", "O", "Ga", "Ga", "Ga", "Ga", "O", "O", "O", "O", "O", "O", "Ga", "Ga", "Ga", "Ga", "O", "O", "O", "O", "O", "O", "Ga", "Ga", "Ga", "Ga", "O", "O", "O", "O", "O", "O", "Ga", "Ga", "Ga", "Ga", "O", "O", "O", "O", "O", "O", "Ga", "Ga", "Ga", "Ga", "O", "O", "O", "O", "O", "O", "Ga", "Ga", "Ga", "Ga", "O", "O", "O", "O", "O", "O", "Ga", "Ga", "O", "O", "O", "O", "Ga", "Ga", "O", "O", "Ga", "Ga", "O", "O", "O", "O", "O", "O", "Ga", "Ga", "O", "O", "O", "Ga", "Ga", "Ga", "O", "O", "O", "O", "Ta", "Ta", "Ta", "Ta", "Ta", "Ru", "Ru", "Ru", "Ru", "Ru", "Ru", "Ru", "Ru", "Ru", "Ru", "Ta", "Ta", "Ta", "Ta", "Ta", "Ta", "Ta", "Ta", "Ta", "Ta", "Ru", "Ru", "Ru", "Ru", "Ru", "Ta", "Ta", "Ta", "Ta", "Ta", "Ru", "Ru", "Ru", "Ru", "Ru"], "cartesian_positions_angstrom": [[5.085, 0.05, -14.817], [6.203, 9.507, -14.817], [4.47, 7.126, -14.819], [5.586, 4.751, -14.946], [2.732, 4.765, -14.694], [0.986, 2.479, -14.663], [3.338, 9.478, -14.821], [3.834, 2.352, -14.728], [7.37, 7.124, -14.786], [5.018, 11.887, -14.695], [7.216, 10.649, -12.821], [5.333, 8.32, -12.782], [5.836, 1.347, -12.716], [3.517, 6.024, -12.687], [2.185, 3.419, -12.529], [4.132, 10.704, -12.434], [2.345, 8.271, -12.37], [3.204, 0.942, -12.204], [4.697, 3.655, -12.114], [5.516, 5.475, -11.884], [3.914, 8.982, -11.346], [7.184, 5.766, -10.906], [6.858, 7.773, -10.889], [4.574, 11.659, -10.712], [1.131, 1.955, -10.48], [1.577, 3.9, -10.458], [7.178, 10.654, -10.407], [4.382, 3.626, -10.322], [2.745, 5.914, -9.322], [4.234, 0.99, -9.263], [5.92, 6.012, -9.238], [5.885, 9.761, -9.194], [4.314, 10.767, -9.102], [2.645, 10.029, -9.118], [2.647, 2.011, -9.064], [3.034, 3.965, -9.014], [5.876, 1.808, -8.981], [5.865, 7.87, -8.985], [2.922, 6.931, -7.755], [4.504, 7.876, -7.673], [5.832, 4.907, -7.701], [4.249, 0.035, -7.597], [4.379, 11.793, -7.592], [7.208, 8.032, -7.638], [1.573, 3.893, -7.602], [4.213, 4.067, -7.559], [1.348, 1.843, -7.525], [7.38, 10.043, -7.5], [4.369, 10.804, -6.044], [4.338, 1.081, -6.082], [2.972, 4.097, -6.039], [5.705, 7.798, -6.032], [2.768, 9.909, -6.045], [5.948, 1.956, -6.061], [5.934, 9.783, -6.115], [2.76, 2.077, -6.09], [2.859, 6.032, -6.134], [5.864, 5.901, -6.123], [5.802, 4.873, -4.557], [2.89, 7.029, -4.557], [7.328, 10.013, -4.557], [1.364, 1.888, -4.557], [4.192, 3.996, -4.557], [4.5, 7.906, -4.557], [1.58, 3.888, -4.557], [7.111, 8.013, -4.557], [4.309, 0.045, -4.557], [4.382, 11.857, -4.557], [4.339, 10.824, -3.038], [4.352, 1.078, -3.038], [2.982, 4.062, -3.038], [5.709, 7.839, -3.038], [2.729, 9.947, -3.038], [5.962, 1.955, -3.038], [5.926, 9.839, -3.038], [2.766, 2.062, -3.038], [2.847, 5.996, -3.038], [5.844, 5.906, -3.038], [5.802, 4.873, -1.519], [2.89, 7.029, -1.519], [7.328, 10.013, -1.519], [1.364, 1.888, -1.519], [4.192, 3.996, -1.519], [4.5, 7.906, -1.519], [1.58, 3.888, -1.519], [7.111, 8.013, -1.519], [4.309, 0.045, -1.519], [4.382, 11.857, -1.519], [4.339, 10.824, 0.0], [4.352, 1.078, 0.0], [2.982, 4.062, 0.0], [5.709, 7.839, 0.0], [2.729, 9.947, 0.0], [5.962, 1.955, 0.0], [5.926, 9.839, 0.0], [2.766, 2.062, 0.0], [2.847, 5.996, 0.0], [5.844, 5.906, 0.0], [5.802, 4.873, 1.519], [2.89, 7.029, 1.519], [7.328, 10.013, 1.519], [1.364, 1.888, 1.519], [4.192, 3.996, 1.519], [4.5, 7.906, 1.519], [1.58, 3.888, 1.519], [7.111, 8.013, 1.519], [4.309, 0.045, 1.519], [4.382, 11.857, 1.519], [4.339, 10.824, 3.038], [4.352, 1.078, 3.038], [2.982, 4.062, 3.038], [5.709, 7.839, 3.038], [2.729, 9.947, 3.038], [5.962, 1.955, 3.038], [5.926, 9.839, 3.038], [2.766, 2.062, 3.038], [2.847, 5.996, 3.038], [5.844, 5.906, 3.038], [5.802, 4.873, 4.557], [2.89, 7.029, 4.557], [7.328, 10.013, 4.557], [1.364, 1.888, 4.557], [4.192, 3.996, 4.557], [4.5, 7.906, 4.557], [1.58, 3.888, 4.557], [7.111, 8.013, 4.557], [4.309, 0.045, 4.557], [4.382, 11.857, 4.557], [4.381, 10.838, 6.089], [4.311, 1.066, 6.088], [2.954, 4.064, 6.005], [5.736, 7.84, 6.001], [2.764, 9.974, 6.084], [5.927, 1.934, 6.083], [5.971, 9.844, 6.122], [2.72, 2.056, 6.119], [2.86, 5.998, 6.112], [5.842, 5.908, 6.101], [1.293, 1.816, 7.571], [7.4, 10.093, 7.57], [1.401, 3.879, 7.547], [7.303, 8.027, 7.554], [4.607, 7.918, 7.579], [4.083, 3.982, 7.582], [5.653, 4.888, 7.627], [3.041, 7.004, 7.654], [4.399, 11.806, 7.669], [4.284, 0.102, 7.67], [6.018, 7.737, 8.903], [2.667, 4.172, 8.916], [2.769, 2.297, 9.165], [5.898, 9.609, 9.166], [5.974, 1.772, 9.196], [2.7, 10.149, 9.208], [5.686, 5.933, 9.179], [3.068, 5.958, 9.223], [4.237, 1.094, 9.275], [4.439, 10.824, 9.277], [2.901, 0.002, 10.118], [7.268, 7.741, 10.416], [1.42, 4.178, 10.433], [1.365, 2.216, 10.58], [7.289, 9.715, 10.578], [4.406, 5.909, 10.604], [4.697, 3.896, 11.367], [3.929, 8.086, 11.419], [4.584, 0.981, 11.44], [4.068, 10.996, 11.452], [2.892, 0.032, 12.112], [2.087, 7.309, 12.206], [6.594, 4.646, 12.229], [4.63, 2.472, 12.781], [4.047, 9.513, 12.795], [5.28, 7.051, 12.748], [3.35, 4.872, 12.778], [5.776, 0.024, 13.008], [1.768, 2.284, 12.997], [6.858, 9.647, 12.992], [7.238, 5.987, 14.788], [3.125, 8.36, 14.967], [5.56, 3.612, 14.98], [3.786, 1.227, 15.034], [4.888, 10.755, 15.041], [4.329, 5.962, 14.844], [2.601, 3.629, 14.987], [6.053, 8.288, 14.986], [7.775, 10.723, 15.066], [0.865, 1.196, 15.073], [2.953, 0.098, 17.391], [4.709, 2.508, 17.362], [6.427, 4.881, 17.256], [2.329, 7.202, 17.26], [4.083, 9.576, 17.332], [6.812, 9.489, 17.168], [5.699, -0.022, 17.22], [1.673, 2.366, 17.178], [3.386, 4.76, 17.125], [5.085, 7.111, 17.11], [1.138, 0.569, 19.541], [2.872, 2.952, 19.515], [4.632, 5.306, 19.435], [6.361, 7.698, 19.447], [8.101, 10.096, 19.464], [5.356, 10.198, 19.634], [4.22, 0.69, 19.681], [5.958, 3.052, 19.643], [1.828, 5.442, 19.584], [3.613, 7.797, 19.593]]}, "structure_relaxed_in_r2scan": {"lattice_angstrom": [[5.808, 0.0, 0.0], [2.884, 11.902, 0.0], [-1.779, -0.503, 36.496]], "species": ["Ta", "Ta", "Ta", "Ru", "Ta", "Ta", "Ru", "Ru", "Ru", "Ru", "Ru", "Ru", "Ru", "Ru", "Ru", "Ta", "Ta", "Ta", "Ta", "O", "O", "Ta", "O", "O", "Ga", "O", "Ga", "O", "O", "Ga", "O", "O", "Ga", "O", "O", "Ga", "O", "Ga", "Ga", "O", "Ga", "O", "O", "O", "O", "O", "Ga", "Ga", "Ga", "Ga", "Ga", "Ga", "O", "O", "O", "O", "O", "O", "Ga", "Ga", "Ga", "Ga", "O", "O", "O", "O", "O", "O", "Ga", "Ga", "Ga", "Ga", "O", "O", "O", "O", "O", "O", "Ga", "Ga", "Ga", "Ga", "O", "O", "O", "O", "O", "O", "Ga", "Ga", "Ga", "Ga", "O", "O", "O", "O", "O", "O", "Ga", "Ga", "Ga", "Ga", "O", "O", "O", "O", "O", "O", "Ga", "Ga", "Ga", "Ga", "O", "O", "O", "O", "O", "O", "Ga", "Ga", "Ga", "Ga", "O", "O", "O", "O", "O", "O", "Ga", "Ga", "Ga", "Ga", "O", "O", "O", "O", "O", "O", "Ga", "Ga", "O", "O", "O", "O", "Ga", "Ga", "O", "O", "Ga", "Ga", "O", "O", "O", "O", "O", "O", "Ga", "Ga", "O", "O", "O", "Ga", "Ga", "Ga", "O", "O", "O", "O", "Ta", "Ta", "Ta", "Ta", "Ta", "Ru", "Ru", "Ru", "Ru", "Ru", "Ru", "Ru", "Ru", "Ru", "Ru", "Ta", "Ta", "Ta", "Ta", "Ta", "Ta", "Ta", "Ta", "Ta", "Ta", "Ru", "Ru", "Ru", "Ru", "Ru", "Ta", "Ta", "Ta", "Ta", "Ta", "Ru", "Ru", "Ru", "Ru", "Ru"], "cartesian_positions_angstrom": [[5.148, 0.058, -14.84], [6.206, 9.547, -14.834], [4.465, 7.17, -14.798], [5.644, 4.838, -14.923], [2.764, 4.821, -14.676], [1.017, 2.521, -14.693], [3.355, 9.548, -14.778], [3.914, 2.42, -14.731], [7.377, 7.19, -14.752], [5.095, 11.968, -14.695], [7.182, 10.7, -12.805], [5.324, 8.37, -12.777], [5.864, 1.397, -12.719], [3.517, 6.093, -12.637], [2.185, 3.426, -12.542], [4.172, 10.775, -12.41], [2.333, 8.329, -12.349], [3.332, 1.04, -12.318], [4.745, 3.721, -12.133], [5.566, 5.533, -11.888], [3.936, 9.043, -11.386], [7.22, 5.782, -10.918], [6.854, 7.78, -10.842], [4.48, 11.663, -10.66], [1.134, 1.947, -10.487], [1.595, 3.919, -10.447], [7.197, 10.657, -10.411], [4.397, 3.646, -10.34], [2.776, 5.924, -9.304], [4.236, 0.988, -9.268], [5.937, 6.016, -9.215], [5.89, 9.777, -9.127], [4.299, 10.749, -9.074], [2.643, 9.996, -9.085], [2.665, 2.024, -9.026], [3.061, 3.971, -9.043], [5.88, 1.824, -8.965], [5.883, 7.871, -9.005], [2.928, 6.94, -7.754], [4.516, 7.879, -7.662], [5.84, 4.919, -7.71], [4.254, 0.029, -7.582], [4.369, 11.8, -7.573], [7.194, 8.019, -7.597], [1.581, 3.905, -7.571], [4.222, 4.067, -7.556], [1.348, 1.856, -7.536], [7.36, 10.038, -7.512], [4.359, 10.805, -6.052], [4.342, 1.079, -6.095], [2.973, 4.094, -6.068], [5.708, 7.802, -6.061], [2.752, 9.926, -6.033], [5.955, 1.943, -6.042], [5.935, 9.798, -6.076], [2.762, 2.069, -6.054], [2.858, 6.034, -6.121], [5.866, 5.899, -6.105], [5.802, 4.873, -4.557], [2.89, 7.029, -4.557], [7.328, 10.013, -4.557], [1.364, 1.888, -4.557], [4.192, 3.996, -4.557], [4.5, 7.906, -4.557], [1.58, 3.888, -4.557], [7.111, 8.013, -4.557], [4.309, 0.045, -4.557], [4.382, 11.857, -4.557], [4.339, 10.824, -3.038], [4.352, 1.078, -3.038], [2.982, 4.062, -3.038], [5.709, 7.839, -3.038], [2.729, 9.947, -3.038], [5.962, 1.955, -3.038], [5.926, 9.839, -3.038], [2.766, 2.062, -3.038], [2.847, 5.996, -3.038], [5.844, 5.906, -3.038], [5.802, 4.873, -1.519], [2.89, 7.029, -1.519], [7.328, 10.013, -1.519], [1.364, 1.888, -1.519], [4.192, 3.996, -1.519], [4.5, 7.906, -1.519], [1.58, 3.888, -1.519], [7.111, 8.013, -1.519], [4.309, 0.045, -1.519], [4.382, 11.857, -1.519], [4.339, 10.824, 0.0], [4.352, 1.078, 0.0], [2.982, 4.062, 0.0], [5.709, 7.839, 0.0], [2.729, 9.947, 0.0], [5.962, 1.955, 0.0], [5.926, 9.839, 0.0], [2.766, 2.062, 0.0], [2.847, 5.996, 0.0], [5.844, 5.906, 0.0], [5.802, 4.873, 1.519], [2.89, 7.029, 1.519], [7.328, 10.013, 1.519], [1.364, 1.888, 1.519], [4.192, 3.996, 1.519], [4.5, 7.906, 1.519], [1.58, 3.888, 1.519], [7.111, 8.013, 1.519], [4.309, 0.045, 1.519], [4.382, 11.857, 1.519], [4.339, 10.824, 3.038], [4.352, 1.078, 3.038], [2.982, 4.062, 3.038], [5.709, 7.839, 3.038], [2.729, 9.947, 3.038], [5.962, 1.955, 3.038], [5.926, 9.839, 3.038], [2.766, 2.062, 3.038], [2.847, 5.996, 3.038], [5.844, 5.906, 3.038], [5.802, 4.873, 4.557], [2.89, 7.029, 4.557], [7.328, 10.013, 4.557], [1.364, 1.888, 4.557], [4.192, 3.996, 4.557], [4.5, 7.906, 4.557], [1.58, 3.888, 4.557], [7.111, 8.013, 4.557], [4.309, 0.045, 4.557], [4.382, 11.857, 4.557], [4.376, 10.837, 6.1], [4.316, 1.067, 6.1], [2.947, 4.061, 6.028], [5.744, 7.84, 6.025], [2.753, 9.986, 6.068], [5.938, 1.922, 6.068], [5.967, 9.848, 6.08], [2.722, 2.05, 6.078], [2.867, 5.998, 6.095], [5.83, 5.907, 6.082], [1.298, 1.818, 7.582], [7.394, 10.088, 7.58], [1.409, 3.899, 7.507], [7.294, 8.001, 7.51], [4.607, 7.923, 7.572], [4.08, 3.972, 7.571], [5.645, 4.886, 7.624], [3.049, 6.996, 7.66], [4.407, 11.812, 7.654], [4.28, 0.095, 7.656], [6.044, 7.74, 8.912], [2.638, 4.165, 8.931], [2.73, 2.274, 9.099], [5.949, 9.634, 9.091], [5.942, 1.79, 9.157], [2.742, 10.126, 9.16], [5.681, 5.943, 9.14], [3.079, 5.939, 9.196], [4.218, 1.088, 9.273], [4.466, 10.828, 9.272], [2.903, 0.002, 10.112], [7.288, 7.74, 10.377], [1.389, 4.173, 10.402], [1.33, 2.233, 10.566], [7.338, 9.689, 10.556], [4.421, 5.883, 10.592], [4.649, 3.903, 11.33], [3.935, 8.074, 11.385], [4.589, 0.982, 11.433], [4.07, 10.983, 11.441], [2.893, 0.023, 12.11], [2.086, 7.308, 12.229], [6.573, 4.623, 12.263], [4.565, 2.484, 12.758], [4.099, 9.478, 12.763], [5.324, 7.013, 12.691], [3.257, 4.906, 12.72], [5.779, 0.012, 12.934], [1.766, 2.274, 12.949], [6.865, 9.643, 12.932], [7.223, 5.952, 14.794], [3.12, 8.317, 14.902], [5.575, 3.576, 14.917], [3.772, 1.19, 14.975], [4.911, 10.731, 14.986], [4.341, 5.934, 14.77], [2.62, 3.605, 14.982], [6.078, 8.289, 14.958], [7.807, 10.713, 15.021], [0.874, 1.182, 15.027], [2.978, 0.027, 17.298], [4.724, 2.429, 17.284], [6.44, 4.774, 17.227], [2.33, 7.121, 17.208], [4.094, 9.494, 17.237], [6.863, 9.439, 17.133], [5.768, -0.079, 17.174], [1.72, 2.307, 17.155], [3.443, 4.71, 17.096], [5.132, 7.061, 17.032], [1.219, 0.719, 19.468], [2.968, 3.108, 19.456], [4.702, 5.458, 19.386], [6.416, 7.835, 19.402], [8.159, 10.227, 19.403], [5.368, 10.324, 19.526], [4.259, 0.811, 19.577], [6.015, 3.166, 19.58], [1.853, 5.553, 19.522], [3.629, 7.907, 19.517]]}}], "notes_on_the_results": {"notes": ["in cells 2 and 3 one or more of the contact's atoms have at least four O neighbours, as in their oxide, which the mixed layer's thickness can miss; the barrier is that of this reacted interface", "at electron barriers under 0.31 eV the Fermi level is inside r²SCAN's own conduction band, whose electrons may hold the barrier up", "a negative interface energy may mean that the two crystals gain by reacting, or may come from where a free chemical potential was put in its range. The barrier is that of the arrangements found, and another search could give a different one", "the search could add or remove atoms at the chemical potentials given, as if from a reservoir, and the interface energy includes what that gained; had the two crystals been their only source, with pure elements left over, the same cells would give 1.19 J/m², or less if those elements reacted in turn", "the learned potential has this contact's own cell up to 4% from r²SCAN's, so its choice of cells, and the strain energy that the interface energy rests on, are less sure", "the valence edge is the highest level on the k-mesh, without spin–orbit coupling, so the gap and the hole barrier may be a little over this method's converged values"]}, "run_times": ["structure search with the learned potential PET-MAD, 3 runs (208 to 230 atoms): 753 to 1,074 s each on 16 vCPUs (AMD EPYC).", "r²SCAN relaxation, 3 runs (208 to 230 atoms): 1,310 to 1,746 s each on 16 vCPUs (Intel Xeon).", "r²SCAN single point (229 atoms): 838 s on 60 vCPUs (Intel Xeon).", "r²SCAN single point (230 atoms): 195 s on 60 vCPUs (Intel Xeon).", "r²SCAN single point (208 atoms): 418 s on 16 vCPUs (Intel Xeon)."]}